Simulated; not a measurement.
{"formula": "PdZnAl3", "space_group": "Cmce", "property": "optical response and colour of a metal", "method": {"name": "r²SCAN", "program": "dft", "known_error": "In our tests on 21 metals, its reflectance near 633 nm missed the measured one by 4 percentage points in the median, but by 19 to 28 in copper, TiN and AuAl₂, and in an earlier test by 38 in VN."}, "notes": ["The spectrum is that of independent particles, without local fields or spin–orbit coupling. The free electrons' damping isn't calculated, but taken as 0.1 eV. The transitions between bands are smeared by 0.1 eV, and their lifetimes, which would smooth peaks and dips, are left out.", "A reflectance is a flat surface's at normal incidence, and the colour is that of its mirror reflection in daylight. They and ε are means over polarisations. The film is free-standing and has that mean ε, and the sunlight is AM1.5G. The sphere is far smaller than the wavelength, and a value for a range is a mean over photon energy.", "The lowest plasmon is taken as the first energy at which ε₁ rises through zero with an ε₂ under 2, or under 5 if that zero is sharp. The strongest peak of energy loss can lie far higher. Over 8 eV ε₁ often grazes zero, so the plasmon can be many eV wide, and another zero could have counted. Its energy hasn't been tested against measurement."], "values": {"unscreened_plasma_energy_of_free_electrons_eV": 5.34, "least_unscreened_plasma_energy_over_polarisations_eV": 4.62, "polarisation_of_plasmon_and_onset": "along b", "lowest_plasmon_eV": 16.2, "interband_onset_eV": null, "reflectance_percent": {"450 nm": 75, "550 nm": 73, "633 nm": 73, "650 nm": 72}, "permittivity_at_633_nm": {"ε1": -18, "ε2": 46}, "interband_ε2": {"0.5 eV": 123, "0.75 eV": 65, "1 eV": 39, "1.25 eV": 29, "1.5 eV": 40, "2 eV": 42, "3 eV": 14, "5 eV": 4.2}, "plasmonic_quality_−ε1/ε2_at_633_nm": 0.4, "colour_CIELAB": {"L*": 88, "a*": 1, "b*": -1, "C*": 1}, "sunlight_absorbed_by_an_opaque_piece_percent": 27, "daylight_through_a_10_nm_film_percent": 10, "width_of_hyperbolic_range_eV": 0.0, "absorption_of_a_small_sphere_in_water_um2_per_um3": {"400 to 700 nm": 7.5, "700 to 1350 nm": 3.3}, "mean_interband_ε2_from_800_to_2500_nm": 51}, "structure": {"cell": {"a": 9.229, "b": 14.65, "c": 4.709}, "sites": [["Pd", "8e", 0.25, 0.1333, 0.25], ["Zn", "8f", 0, 0.0916, 0.551], ["Al", "8d", 0.1438, 0, 0], ["Al", "8e", 0.25, 0.3111, 0.25], ["Al", "8f", 0, 0.1939, 0.0778]], "relaxed_in": "r²SCAN", "starting_structure": "a calculated one from the Alexandria database"}, "ground_state": {"method": "r²SCAN", "program": "dft", "energy_above_hull_meV_per_atom": 110, "magnetic_order": "none"}, "notes_on_the_results": {"notes": ["The free electrons' plasma energy is 5.34 eV (4.8 along a, 6.4 along b and 4.6 along c). The plasmon is given for light polarised along b, where the crystal conducts best. With the transitions between bands, the lowest plasmon lies at 16.20 eV, where that polarisation's ε₁ rises through zero and ε₂, with the free electrons' part, is 0.57.", "Up to 8 eV, the mean ε₂ of the transitions between bands has a local peak of 51 at 1.8 eV. For light polarised along b, the ε₂ of the transitions between bands is already over 1 at 0.3 eV, the lowest energy that is looked at, so no onset is given. A clear window, in which it stays under 1 just above the plasmon, is looked for only where the plasmon lies under 5 eV.", "At 633 nm, depending on the polarisation, it reflects 73% along a, 72% along b and 74% along c, a contrast of 2 points.", "The absorption of a small sphere of it in water has no strong, clear peak between 0.5 and 5 eV, but rises to 107 μm² per μm³ by 5 eV. The sphere's plasmon needs ε₁ near −3.5 and a small ε₂.", "From 1.12 eV to 1.73 eV, ε₁ is negative for one polarisation and positive for another. But to count as hyperbolic it has to be larger in size than ε₂ in both, and no such range is 0.05 eV wide. Within that stretch it comes nearest at 1.40 eV, where ε is 2.8 + 40i along a, −13 + 22i along b and 18 + 43i along c."]}, "run_times": {"this_property": ["r²SCAN single point with independent-particle optics (20 atoms, 180 k-points, 90-point k-mesh for the optics, 196 bands, k·p interpolation between the k-points): 37 s on 16 vCPUs (AMD EPYC)."]}}